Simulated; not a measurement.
{"formula": "LaSbO4", "space_group": "P2_1/c", "property": "infrared spectrum", "method": {"name": "r²SCAN, from the harmonic vibrations at Γ and the Born charges", "program": "our DFT code", "known_error": "In our tests of r²SCAN on 200 measured infrared and Raman lines of 41 crystals, half of the frequencies were within 1.6% and nine in ten within 7%, soft ones worst, but no intensity was compared with a measurement."}, "notes": ["By symmetry, the optical modes are 18Ag + 18Bg, seen in Raman spectra alone; and 17Au + 16Bu, seen in infrared spectra alone.", "Only a few kinds of bond are examined in naming a mode's motion, so it may also stretch others.", "The lines are at their harmonic, transverse frequencies. Stability away from Γ wasn't calculated. Intensities are areas, averaged over directions and for a mole of the formula as it's written. A relative one has the largest as 100, and is null where symmetry forbids the line. Brackets give the direction of the field that is absorbed. Only the main shares of the kinetic energy are given.", "The values leave out spin–orbit coupling.", "The remaining notes are on the crystal's structure and ground state.", "The gap in r²SCAN is typically 20 to 30% too narrow, by our tests."], "caution": "The crystal's structure or ground state is in some doubt; see the notes after the results.", "structure": {"cell": {"a": 5.421, "b": 5.095, "c": 13.672, "beta": 109.52}, "sites": [["La", "4e", 0.1553, 0.1994, 0.1638], ["Sb", "4e", 0.4189, 0.2485, 0.4306], ["O", "4e", 0.0877, 0.1244, 0.333], ["O", "4e", 0.2563, 0.5638, 0.4722], ["O", "4e", 0.3632, 0.0714, 0.5552], ["O", "4e", 0.4948, 0.1045, 0.8136]], "relaxed_in": "r²SCAN", "starting_structure": "a calculated one from the Materials Project"}, "values": {"infrared_active_lines": 33, "strongest_line_cm-1": 428, "its_intensity_km_per_mol": 863, "total_intensity_km_per_mol": 4672, "highest_polar_longitudinal_frequency_cm-1": 718, "lines": [{"frequency_cm-1": 61, "symmetry": "Au (∥ b)", "relative_intensity": 1, "raman_active": false, "kinetic_energy": "Sb 50%, La 28%, O 22%"}, {"frequency_cm-1": 63, "symmetry": "Ag", "relative_intensity": null, "raman_active": true, "kinetic_energy": "La 84%"}, {"frequency_cm-1": 64, "symmetry": "Bu (⊥ b)", "relative_intensity": 0, "raman_active": false, "kinetic_energy": "Sb 51%, La 29%, O 20%"}, {"frequency_cm-1": 70, "symmetry": "Bg", "relative_intensity": null, "raman_active": true, "kinetic_energy": "La 54%, O 24%, Sb 22%"}, {"frequency_cm-1": 103, "symmetry": "Au (∥ b)", "relative_intensity": 14, "raman_active": false, "kinetic_energy": "La 48%, Sb 33%, O 19%"}, {"frequency_cm-1": 103, "symmetry": "Bg", "relative_intensity": null, "raman_active": true, "kinetic_energy": "La 96%"}, {"frequency_cm-1": 116, "symmetry": "Ag", "relative_intensity": null, "raman_active": true, "kinetic_energy": "La 76%, Sb 16%"}, {"frequency_cm-1": 118, "symmetry": "Bu (⊥ b)", "relative_intensity": 5, "raman_active": false, "kinetic_energy": "La 72%, O 17%"}, {"frequency_cm-1": 118, "symmetry": "Ag", "relative_intensity": null, "raman_active": true, "kinetic_energy": "La 45%, Sb 38%, O 18%"}, {"frequency_cm-1": 130, "symmetry": "Au (∥ b)", "relative_intensity": 0, "raman_active": false, "kinetic_energy": "La 51%, Sb 40%"}, {"frequency_cm-1": 135, "symmetry": "Bu (⊥ b)", "relative_intensity": 15, "raman_active": false, "kinetic_energy": "La 42%, O 31%, Sb 26%"}, {"frequency_cm-1": 136, "symmetry": "Au (∥ b)", "relative_intensity": 0, "raman_active": false, "kinetic_energy": "La 49%, O 37%"}, {"frequency_cm-1": 137, "symmetry": "Bg", "relative_intensity": null, "raman_active": true, "kinetic_energy": "La 76%, O 18%"}, {"frequency_cm-1": 144, "symmetry": "Ag", "relative_intensity": null, "raman_active": true, "kinetic_energy": "La 49%, O 47%"}, {"frequency_cm-1": 152, "symmetry": "Au (∥ b)", "relative_intensity": 0, "raman_active": false, "kinetic_energy": "La 55%, O 25%, Sb 20%"}, {"frequency_cm-1": 156, "symmetry": "Bg", "relative_intensity": null, "raman_active": true, "kinetic_energy": "La 53%, Sb 33%"}, {"frequency_cm-1": 170, "symmetry": "Bu (⊥ b)", "relative_intensity": 26, "raman_active": false, "kinetic_energy": "La 53%, Sb 24%, O 22%"}, {"frequency_cm-1": 175, "symmetry": "Ag", "relative_intensity": null, "raman_active": true, "kinetic_energy": "O 94%"}, {"frequency_cm-1": 181, "symmetry": "Au (∥ b)", "relative_intensity": 2, "raman_active": false, "kinetic_energy": "O 92%"}, {"frequency_cm-1": 193, "symmetry": "Ag", "relative_intensity": null, "raman_active": true, "kinetic_energy": "Sb 47%, O 35%, La 17%"}, {"frequency_cm-1": 198, "symmetry": "Bg", "relative_intensity": null, "raman_active": true, "kinetic_energy": "O 69%, Sb 29%"}, {"frequency_cm-1": 215, "symmetry": "Bg", "relative_intensity": null, "raman_active": true, "kinetic_energy": "O 87%"}, {"frequency_cm-1": 219, "symmetry": "Bu (⊥ b)", "relative_intensity": 10, "raman_active": false, "kinetic_energy": "O 94%"}, {"frequency_cm-1": 235, "symmetry": "Ag", "relative_intensity": null, "raman_active": true, "kinetic_energy": "O 75%, Sb 18%"}, {"frequency_cm-1": 238, "symmetry": "Bg", "relative_intensity": null, "raman_active": true, "kinetic_energy": "Sb 71%, O 23%"}, {"frequency_cm-1": 242, "symmetry": "Au (∥ b)", "relative_intensity": 12, "raman_active": false, "kinetic_energy": "O 84%"}, {"frequency_cm-1": 252, "symmetry": "Ag", "relative_intensity": null, "raman_active": true, "kinetic_energy": "Sb 55%, O 31%"}, {"frequency_cm-1": 254, "symmetry": "Bg", "relative_intensity": null, "raman_active": true, "kinetic_energy": "O 69%, Sb 31%"}, {"frequency_cm-1": 255, "symmetry": "Bu (⊥ b)", "relative_intensity": 9, "raman_active": false, "kinetic_energy": "O 86%"}, {"frequency_cm-1": 255, "symmetry": "Au (∥ b)", "relative_intensity": 23, "raman_active": false, "kinetic_energy": "O 71%"}, {"frequency_cm-1": 263, "symmetry": "Bu (⊥ b)", "relative_intensity": 2, "raman_active": false, "kinetic_energy": "O 80%"}, {"frequency_cm-1": 287, "symmetry": "Ag", "relative_intensity": null, "raman_active": true, "kinetic_energy": "O 70%, Sb 28%"}, {"frequency_cm-1": 291, "symmetry": "Bg", "relative_intensity": null, "raman_active": true, "kinetic_energy": "O 75%, Sb 24%"}, {"frequency_cm-1": 299, "symmetry": "Ag", "relative_intensity": null, "raman_active": true, "kinetic_energy": "O 84%"}, {"frequency_cm-1": 317, "symmetry": "Bg", "relative_intensity": null, "raman_active": true, "kinetic_energy": "O 85%"}, {"frequency_cm-1": 338, "symmetry": "Au (∥ b)", "relative_intensity": 40, "raman_active": false, "kinetic_energy": "O 84%"}, {"frequency_cm-1": 338, "symmetry": "Bu (⊥ b)", "relative_intensity": 19, "raman_active": false, "kinetic_energy": "O 85%"}, {"frequency_cm-1": 347, "symmetry": "Bu (⊥ b)", "relative_intensity": 34, "raman_active": false, "kinetic_energy": "O 80%, Sb 19%"}, {"frequency_cm-1": 349, "symmetry": "Ag", "relative_intensity": null, "raman_active": true, "kinetic_energy": "O 58%, Sb 42%"}, {"frequency_cm-1": 355, "symmetry": "Bg", "relative_intensity": null, "raman_active": true, "kinetic_energy": "O 65%, Sb 33%"}, {"frequency_cm-1": 363, "symmetry": "Au (∥ b)", "relative_intensity": 11, "raman_active": false, "kinetic_energy": "O 91%"}, {"frequency_cm-1": 418, "symmetry": "Ag", "relative_intensity": null, "raman_active": true, "kinetic_energy": "O 95%"}, {"frequency_cm-1": 426, "symmetry": "Au (∥ b)", "relative_intensity": 8, "raman_active": false, "kinetic_energy": "O 98%"}, {"frequency_cm-1": 428, "symmetry": "Bu (⊥ b)", "relative_intensity": 100, "raman_active": false, "kinetic_energy": "O 88%"}, {"frequency_cm-1": 470, "symmetry": "Bg", "relative_intensity": null, "raman_active": true, "kinetic_energy": "O 99%", "motion": "stretches Sb–O"}, {"frequency_cm-1": 477, "symmetry": "Au (∥ b)", "relative_intensity": 0, "raman_active": false, "kinetic_energy": "O 95%", "motion": "stretches Sb–O"}, {"frequency_cm-1": 482, "symmetry": "Bu (⊥ b)", "relative_intensity": 20, "raman_active": false, "kinetic_energy": "O 94%", "motion": "stretches Sb–O"}, {"frequency_cm-1": 500, "symmetry": "Ag", "relative_intensity": null, "raman_active": true, "kinetic_energy": "O 98%", "motion": "stretches Sb–O"}, {"frequency_cm-1": 520, "symmetry": "Bg", "relative_intensity": null, "raman_active": true, "kinetic_energy": "O 97%", "motion": "stretches Sb–O"}, {"frequency_cm-1": 523, "symmetry": "Bu (⊥ b)", "relative_intensity": 21, "raman_active": false, "kinetic_energy": "O 88%", "motion": "stretches Sb–O"}, {"frequency_cm-1": 525, "symmetry": "Au (∥ b)", "relative_intensity": 22, "raman_active": false, "kinetic_energy": "O 87%", "motion": "stretches Sb–O"}, {"frequency_cm-1": 529, "symmetry": "Ag", "relative_intensity": null, "raman_active": true, "kinetic_energy": "O 99%", "motion": "stretches Sb–O"}, {"frequency_cm-1": 553, "symmetry": "Bg", "relative_intensity": null, "raman_active": true, "kinetic_energy": "O 95%"}, {"frequency_cm-1": 570, "symmetry": "Bu (⊥ b)", "relative_intensity": 43, "raman_active": false, "kinetic_energy": "O 91%", "motion": "stretches Sb–O"}, {"frequency_cm-1": 574, "symmetry": "Au (∥ b)", "relative_intensity": 7, "raman_active": false, "kinetic_energy": "O 91%", "motion": "stretches Sb–O"}, {"frequency_cm-1": 588, "symmetry": "Bu (⊥ b)", "relative_intensity": 23, "raman_active": false, "kinetic_energy": "O 92%", "motion": "stretches Sb–O"}, {"frequency_cm-1": 596, "symmetry": "Au (∥ b)", "relative_intensity": 38, "raman_active": false, "kinetic_energy": "O 92%", "motion": "stretches Sb–O"}, {"frequency_cm-1": 601, "symmetry": "Bg", "relative_intensity": null, "raman_active": true, "kinetic_energy": "O 91%", "motion": "stretches Sb–O"}, {"frequency_cm-1": 603, "symmetry": "Ag", "relative_intensity": null, "raman_active": true, "kinetic_energy": "O 91%", "motion": "stretches Sb–O"}, {"frequency_cm-1": 614, "symmetry": "Bu (⊥ b)", "relative_intensity": 25, "raman_active": false, "kinetic_energy": "O 93%", "motion": "stretches Sb–O"}, {"frequency_cm-1": 628, "symmetry": "Ag", "relative_intensity": null, "raman_active": true, "kinetic_energy": "O 97%", "motion": "stretches Sb–O"}, {"frequency_cm-1": 633, "symmetry": "Bg", "relative_intensity": null, "raman_active": true, "kinetic_energy": "O 96%", "motion": "stretches Sb–O"}, {"frequency_cm-1": 661, "symmetry": "Au (∥ b)", "relative_intensity": 0, "raman_active": false, "kinetic_energy": "O 95%", "motion": "stretches Sb–O"}, {"frequency_cm-1": 666, "symmetry": "Ag", "relative_intensity": null, "raman_active": true, "kinetic_energy": "O 96%", "motion": "stretches Sb–O"}, {"frequency_cm-1": 670, "symmetry": "Bg", "relative_intensity": null, "raman_active": true, "kinetic_energy": "O 96%", "motion": "stretches Sb–O"}, {"frequency_cm-1": 683, "symmetry": "Bu (⊥ b)", "relative_intensity": 8, "raman_active": false, "kinetic_energy": "O 99%", "motion": "stretches Sb–O"}, {"frequency_cm-1": 702, "symmetry": "Ag", "relative_intensity": null, "raman_active": true, "kinetic_energy": "O 96%", "motion": "stretches Sb–O"}, {"frequency_cm-1": 704, "symmetry": "Au (∥ b)", "relative_intensity": 0, "raman_active": false, "kinetic_energy": "O 88%", "motion": "stretches Sb–O"}, {"frequency_cm-1": 707, "symmetry": "Bg", "relative_intensity": null, "raman_active": true, "kinetic_energy": "O 95%", "motion": "stretches Sb–O"}]}, "ground_state": {"method": "r²SCAN", "program": "our DFT code", "energy_above_hull_meV_per_atom": 0, "magnetic_order": "none"}, "notes_on_the_results": {"notes": ["The Born charges, as means over directions and each element's atoms, are 4.24 for La, 4.50 for Sb and −2.19 for O. A line's dipole needn't follow from the mean Born charges, since their principal values run from −3.08 to −1.20 for O.", "The remaining notes are on the crystal's structure and ground state.", "Only estimates put some other structures of this formula higher, so one may still be lower. They rest partly on a stored DFT result in ABINIT's r²SCAN, shifted by a fit to the scale of our DFT code's r²SCAN, and partly on a structure that a learned potential relaxed, and DFT didn't."]}, "run_times": {"this_property": ["Our DFT code, r²SCAN DFPT Γ-point phonons, permittivity and Born charges with their ground state (24 atoms, 32 k-points, further k-points of its own for the field's response): 80 s on 16 vCPUs (AMD EPYC)."]}}